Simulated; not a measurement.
{"formula": "Ta3Nb2Au", "space_group": "P4/mmm", "property": "relaxed structure and formation energy", "method": {"name": "r²SCAN", "program": "our DFT code", "known_error": "On alloys and other crystals with few anions or none in our tests, it missed measured formation enthalpies by 0.05 eV per atom and volumes by 1.5% on average. Its competing phases and elements may have used any of our builds. Put on one zero, their energies agreed within 0.13 meV per atom in nine of ten, but about one magnetic run in fifty ended in another state."}, "notes": ["A learned potential took the relaxation's first steps, and DFT finished it. No distortion of lower symmetry was looked for, except any that an order of spins or orbitals brings, so the crystal may be unstable against one.", "The values with spin–orbit coupling rest on a further run, with no atom moved. All the others leave it out. In our tests on six compounds, our DFT code and VASP differed by 0.01 eV per atom on average in the coupling's effect on the formation energy.", "The hull is built from a list of measured and predicted phases of these elements, in the same method. Most of those were relaxed by a learned potential and then loosely by DFT, which in a few left the potential's cell as it was.", "In our tests the cohesive energies of 22 transition metals missed by 0.4 eV per atom on average, and a compound carries its elements' errors in proportion.", "The states at the Fermi level are averaged over about 0.1 eV.", "A label such as Ta1 counts that element's sites, in the structure's order.", "The formation energy is relative to bcc Ta, bcc Nb and fcc Au.", "Our list of phases has no other structure of this formula, so none was compared."], "values": {"formation_energy_eV_per_atom": -0.033, "energy_above_hull_meV_per_atom": 63, "cohesive_energy_eV_per_atom": 6.73, "band_gap_eV": 0.0, "states_at_fermi_level_per_eV_per_atom": 0.83, "unenhanced_sommerfeld_coefficient_mJ_per_K2_per_mol_of_atoms": 1.95, "density_g_per_cm3": 14.34, "volume_Å3_per_atom": 17.87, "magnetic_order": "none", "formation_energy_with_spin_orbit_eV_per_atom": -0.049, "band_gap_with_spin_orbit_eV": 0.0, "states_at_fermi_level_with_spin_orbit_per_eV_per_atom": 0.82, "dimensions_of_bonding": 3, "is_polar": false, "nearest_neighbours_Å": {"Ta–Nb": 2.81, "Ta–Au": 2.88}, "neighbours": {"Ta1": "8 Nb at 2.88 Å and 6 Ta (2 at 3.14 and 4 at 3.35 Å)", "Ta2": "4 Nb at 2.81 Å, 4 Au at 2.88 Å and 6 Ta (1 at 3.14, 1 at 3.26 and 4 at 3.35 Å)", "Nb": "8 Ta (4 at 2.81 and 4 at 2.88 Å), 1 Au at 3.14 Å and 5 Nb (1 at 3.26 and 4 at 3.35 Å)", "Au": "8 Ta at 2.88 Å, 2 Nb at 3.14 Å and 4 Au at 3.35 Å"}, "lowest_mixture_of_other_formulas": [{"formula": "Ta8Au", "space_group": "I4/mmm", "share_of_atoms": 0.497, "formation_energy_eV_per_atom": -0.062, "structure_is_from": "Alexandria"}, {"formula": "TaNb12Au3", "space_group": "Pmmm", "share_of_atoms": 0.423, "formation_energy_eV_per_atom": -0.121, "structure_is_by_analogy": true}, {"formula": "Ta2NbAu2", "space_group": "I4/mmm", "share_of_atoms": 0.081, "formation_energy_eV_per_atom": -0.18, "structure_is_from": "OQMD"}], "energy_above_that_mixture_meV_per_atom": 63}, "structure": {"cell": {"a": 3.354, "c": 9.531}, "sites": [["Ta", "1a", 0, 0, 0], ["Ta", "2g", 0, 0, 0.3289], ["Nb", "2h", 0.5, 0.5, 0.171], ["Au", "1d", 0.5, 0.5, 0.5]], "relaxed_in": "r²SCAN", "before_relaxation": {"source": "a calculated one from the Alexandria database", "space_group": "P4/mmm", "cell": {"a": 3.37, "c": 9.6}, "sites": [["Ta", "1a", 0, 0, 0], ["Ta", "2g", 0, 0, 0.3262], ["Nb", "2h", 0.5, 0.5, 0.171], ["Au", "1d", 0.5, 0.5, 0.5]]}}, "notes_on_the_results": {"notes": ["No lower state came from starting with parallel or opposed spins."]}, "run_times": {"relaxation_and_ground_state": ["The learned potential PET-MAD, first guess at the structure, which DFT may not use (6 atoms): 16 s on 4 vCPUs (AMD EPYC).", "Our DFT code, r²SCAN single point, 17 runs: from 7 s (6 atoms, 100 k-points, spin-polarised) to 28 s (12 atoms, 144 k-points, spin-polarised, light settings) on 4 vCPUs (AMD EPYC), summing to 4.5 min.", "Our DFT code, r²SCAN relaxation (6 atoms, 384 k-points, 5 steps): 16 s on 4 vCPUs (AMD EPYC).", "Our DFT code, r²SCAN relaxation (6 atoms, 864 k-points, 5 steps): 11 s on 16 vCPUs (AMD EPYC).", "Our DFT code, r²SCAN single point with band energies (6 atoms, 392 k-points, bands at 205 k-points): 19 s on 4 vCPUs (AMD EPYC).", "Our DFT code, r²SCAN single point with density of states (6 atoms, 243 k-points, 1,944-point k-mesh for the density of states): 12 s on 4 vCPUs (AMD EPYC).", "Our DFT code, r²SCAN+SOC single point with density of states (6 atoms, 243 k-points, 1,944-point k-mesh for the density of states): 16 s on 16 vCPUs (AMD EPYC).", "Together these used 30 vCPU-minutes."]}}